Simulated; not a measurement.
{"formula": "GaSe", "space_group": "P6_3/mmc", "property": "core-level binding energy in X-ray photoemission", "of": {"line": "Ga 2p3/2"}, "method": {"name": "HSE06 without the valence electrons' spin–orbit coupling, with a core electron taken out of one atom in a supercell of 72 atoms, and the valence electrons relaxed (ΔSCF)", "program": "dft", "known_error": "In our tests without moments, this calculation in HSE06 put 15 measured lines of elements past Ti too low by 0.4 to 2.8 eV, so only differences between one element's crystals should be set against measurements."}, "notes": ["The hole leaves the supercell charged. The DFT code adds 0.22 eV for its periodic images, with the electrons' permittivity of 5.6 to 7.4 that it gives in r²SCAN.", "Counted from the valence band's top, an energy tells as much of that top as of the atom's charge, and a spectrum that is counted from the Fermi level would lie higher.", "The energies are the calculation's own, with no measured line to set their scale. In the supercell, the DFT code's search for a lower state of the electrons was off. Satellites, vibrations and surfaces are left out.", "The remaining notes are on the crystal's structure and ground state.", "The gap in r²SCAN+rVV10 is typically 20 to 30% too narrow, by our tests."], "values": {"binding_energy_from_the_valence_band_top_eV": 1114.23, "counted_from": "the valence band's top"}, "structure": {"cell": {"a": 3.754, "c": 16.115}, "sites": [["Ga", "4f", "1/3", "2/3", 0.1745], ["Se", "4f", "1/3", "2/3", 0.6027]], "relaxed_in": "r²SCAN+rVV10", "starting_structure": "a measured one from the Crystallography Open Database"}, "ground_state": {"method": "r²SCAN+rVV10", "program": "dft", "energy_above_hull_meV_per_atom": 0, "magnetic_order": "none"}, "notes_on_the_results": {"notes": ["The same calculation in plain r²SCAN gives 1119.87 eV. Part of that difference is the core's own, and alike in all of the element's crystals."]}, "run_times": {"this_property": ["HSE06 single point (8 atoms, 72 k-points): 17 s on 16 vCPUs (AMD EPYC).", "r²SCAN DFPT permittivity and Born charges with their ground state (8 atoms, 128 k-points, 432-point k-mesh for the density and further k-points of its own for the field's response): 35 s on 16 vCPUs (AMD EPYC).", "pydefect, image-charge correction: 2 s on 4 vCPUs (AMD EPYC).", "HSE06 ΔSCF core-level binding energy from a ground state and a spin-polarised core-hole run (72 atoms, 2×2×2 k-mesh): 70 min on 32 vCPUs (Intel Xeon).", "r²SCAN+rVV10 single point (8 atoms, 72 k-points): 6 s on 4 vCPUs (AMD EPYC).", "r²SCAN single point (8 atoms, 72 k-points): 8 s on 4 vCPUs (AMD EPYC).", "r²SCAN ΔSCF core-level binding energy from a ground state and a spin-polarised core-hole run (72 atoms, 2×2×2 k-mesh): 2.8 min on 16 vCPUs (AMD EPYC).", "Together these used 39 vCPU-hours."]}}